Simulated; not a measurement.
{"series": "Wet etching of Ti(OH)₃–OTi(OH)₃, with 1 further water molecule", "what_changes": "the etchant", "about": "These values are gathered from the members' own records, and the series may have further members that aren't given here. A pair of members is compared in the methods that have both. The methods disagree on it if two put it in opposite orders, each by more than any stated margin, and it's otherwise too close to tell if one is within that margin. Signs are counted likewise. A percentage is null where the mean size is within the margin. Agreement between methods doesn't show that they're right.", "quantities": [{"quantity": "the free-energy barrier at 25 °C, in kJ/mol, as the largest rise from the separate reactants, their complex or an intermediate", "methods_and_checks": ["Each cluster is a free molecule, whose name gives the bond that breaks after a dash, or as atoms 1 and 2 of its SMILES, and one step's rate isn't a film's etch rate. The functionals' values are def2-TZVPD single points by PySCF 2.15.1, in SMD water unless another continuum is named, on B3LYP-D4's structures, which a learned potential proposed, and with B3LYP-D4's vibrations. Any CCSD(T) is Psi4 1.11's DLPNO, with MP2's correction to the basis limit and ωB97M-V's solvation. The separate reactants are the cluster alone, and the etchant with its waters, each at 1 mol/L but for water, which is pure. Every method's barrier is along the path whose top is the lowest found by ωB97M-V, though it may start from a minimum beside that path, and every method's highest free energy is on that same path, which needn't be the lowest by the other methods. These calculations missed their check against measurements. ωB97M-V's barriers are 13 kJ/mol (17%) off on average for molecules in water, and order 49 of 53 clearly different pairs rightly, but its differences are about as far off as the measured ones are large. Against films' etch rates it's 27 kJ/mol (30%) off for Si, Ge and their compounds, and 44 (54%) too low for metals' oxides. It orders only 24 of 35 clear pairs of films rightly, and wrongly makes nitride faster than silica in dilute HF, and Ge slower than Si in H₂O₂.", "A metal starts with at most four neighbours here, fewer than it has in many solids, and so may react far more easily than its film. Its levels include its uptake of water, which is taken to be fast, so they aren't like for like with a nonmetal's. It can take up only the case's own few waters, which it shares with any second metal, so it may still have too few.", {"for": ["OH⁻", "H₃O⁺ (hydrolysis)", "F⁻", "HF₂⁻"], "about": "The continuum alone hydrates a small ion too weakly, so with few waters the separate reactants lie too high, by tens of kJ/mol where there are none, and the levels above them are too low. The barrier can still be much higher, with so little water to carry a proton or hydrate the group that leaves."}, {"for": ["OH⁻", "H₃O⁺ (hydrolysis)"], "about": "Water's own path also runs in such a bath, so a barrier above water's doesn't mean that this etchant slows the step."}], "members": [{"member": "water", "note": "Hydrolysis.", "ωB97M-V": 43.7, "PBE0-D3(BJ)": 49.1, "r²SCAN-D4": 38.8, "LC-ωPBE-D3(BJ)": 48.4, "ωB97M-V in C-PCM": 38.9}, {"member": "OH⁻", "note": "Hydrolysis.", "ωB97M-V": 29.0, "PBE0-D3(BJ)": 33.2, "r²SCAN-D4": 28.7, "LC-ωPBE-D3(BJ)": 30.1, "ωB97M-V in C-PCM": 25.2}, {"member": "H₃O⁺ (hydrolysis)", "note": "Hydrolysis.", "ωB97M-V": 51.7, "PBE0-D3(BJ)": 51.0, "r²SCAN-D4": 58.2, "LC-ωPBE-D3(BJ)": 44.6, "ωB97M-V in C-PCM": 68.2}, {"member": "HF", "note": "Binding first.", "ωB97M-V": 59.4, "LC-ωPBE-D3(BJ)": 49.0, "ωB97M-V in C-PCM": 73.0}, {"member": "F⁻", "note": "Binding first.", "ωB97M-V": 41.8, "PBE0-D3(BJ)": 46.5, "r²SCAN-D4": 41.9, "LC-ωPBE-D3(BJ)": 43.4, "ωB97M-V in C-PCM": 38.9}, {"member": "HF₂⁻", "note": "Binding first.", "ωB97M-V": 44.3, "PBE0-D3(BJ)": 51.0, "r²SCAN-D4": 48.0, "LC-ωPBE-D3(BJ)": 43.4, "ωB97M-V in C-PCM": 55.2}, {"member": "H₃PO₄", "note": "Binding first. Its record lists a doubt.", "ωB97M-V": 48.4, "PBE0-D3(BJ)": 48.7, "r²SCAN-D4": 47.0, "LC-ωPBE-D3(BJ)": 47.2, "ωB97M-V in C-PCM": 57.8}]}, {"quantity": "the path's highest free energy above the separate reactants at 25 °C, in kJ/mol", "methods_and_checks": ["Each cluster is a free molecule, whose name gives the bond that breaks after a dash, or as atoms 1 and 2 of its SMILES, and one step's rate isn't a film's etch rate. The functionals' values are def2-TZVPD single points by PySCF 2.15.1, in SMD water unless another continuum is named, on B3LYP-D4's structures, which a learned potential proposed, and with B3LYP-D4's vibrations. Any CCSD(T) is Psi4 1.11's DLPNO, with MP2's correction to the basis limit and ωB97M-V's solvation. The separate reactants are the cluster alone, and the etchant with its waters, each at 1 mol/L but for water, which is pure. Every method's barrier is along the path whose top is the lowest found by ωB97M-V, though it may start from a minimum beside that path, and every method's highest free energy is on that same path, which needn't be the lowest by the other methods. These calculations missed their check against measurements. ωB97M-V's barriers are 13 kJ/mol (17%) off on average for molecules in water, and order 49 of 53 clearly different pairs rightly, but its differences are about as far off as the measured ones are large. Against films' etch rates it's 27 kJ/mol (30%) off for Si, Ge and their compounds, and 44 (54%) too low for metals' oxides. It orders only 24 of 35 clear pairs of films rightly, and wrongly makes nitride faster than silica in dilute HF, and Ge slower than Si in H₂O₂.", "A metal starts with at most four neighbours here, fewer than it has in many solids, and so may react far more easily than its film. Its levels include its uptake of water, which is taken to be fast, so they aren't like for like with a nonmetal's. It can take up only the case's own few waters, which it shares with any second metal, so it may still have too few.", {"for": ["OH⁻", "H₃O⁺ (hydrolysis)", "F⁻", "HF₂⁻"], "about": "The continuum alone hydrates a small ion too weakly, so with few waters the separate reactants lie too high, by tens of kJ/mol where there are none, and the levels above them are too low. The barrier can still be much higher, with so little water to carry a proton or hydrate the group that leaves."}, {"for": ["OH⁻", "H₃O⁺ (hydrolysis)"], "about": "Water's own path also runs in such a bath, so a barrier above water's doesn't mean that this etchant slows the step."}], "members": [{"member": "water", "ωB97M-V": 43.7, "PBE0-D3(BJ)": 49.1, "r²SCAN-D4": 38.8, "LC-ωPBE-D3(BJ)": 48.4, "ωB97M-V in C-PCM": 38.9}, {"member": "OH⁻", "ωB97M-V": -35.2, "PBE0-D3(BJ)": -33.3, "r²SCAN-D4": -38.7, "LC-ωPBE-D3(BJ)": -32.5, "ωB97M-V in C-PCM": -60.2}, {"member": "H₃O⁺ (hydrolysis)", "ωB97M-V": 22.5, "PBE0-D3(BJ)": 34.5, "r²SCAN-D4": 35.4, "LC-ωPBE-D3(BJ)": 22.8, "ωB97M-V in C-PCM": 27.5}, {"member": "HF", "ωB97M-V": 24.0, "LC-ωPBE-D3(BJ)": 20.8, "ωB97M-V in C-PCM": 32.4}, {"member": "F⁻", "ωB97M-V": -9.0, "PBE0-D3(BJ)": -8.8, "r²SCAN-D4": -17.4, "LC-ωPBE-D3(BJ)": -4.8, "ωB97M-V in C-PCM": -22.4}, {"member": "HF₂⁻", "ωB97M-V": 10.1, "PBE0-D3(BJ)": 19.8, "r²SCAN-D4": 0.8, "LC-ωPBE-D3(BJ)": 22.5, "ωB97M-V in C-PCM": 4.9}, {"member": "H₃PO₄", "ωB97M-V": 4.0, "PBE0-D3(BJ)": 9.1, "r²SCAN-D4": -1.9, "LC-ωPBE-D3(BJ)": 3.5, "ωB97M-V in C-PCM": 11.7}]}, {"quantity": "the free energy of the whole reaction with the neutral reagent, between separate molecules with no explicit water at 25 °C, in kJ/mol", "methods_and_checks": ["Each cluster is a free molecule, whose name gives the bond that breaks after a dash, or as atoms 1 and 2 of its SMILES, and one step's rate isn't a film's etch rate. The functionals' values are def2-TZVPD single points by PySCF 2.15.1, in SMD water unless another continuum is named, on B3LYP-D4's structures, which a learned potential proposed, and with B3LYP-D4's vibrations. Any CCSD(T) is Psi4 1.11's DLPNO, with MP2's correction to the basis limit and ωB97M-V's solvation. The separate reactants are the cluster alone, and the etchant with its waters, each at 1 mol/L but for water, which is pure.", "Against eight measured equilibria, ωB97M-V's net reactions are 28 kJ/mol (109%) too favourable for the four in which HF replaces a borate's OH, and 6 (47%) off on average for the rest.", {"for": ["HF"], "about": "Against the NBS tables (Wagman et al., J. Phys. Chem. Ref. Data 11, Suppl. 2, 1982), ωB97M-V in SMD hydrates a lone HF 14 kJ/mol (43%) too weakly, and a water 4 kJ/mol (16%) too strongly, which by itself makes the side with HF too high."}], "members": [{"member": "water", "ωB97M-V": 10.6, "PBE0-D3(BJ)": 14.3, "r²SCAN-D4": 14.1, "LC-ωPBE-D3(BJ)": 12.0, "CCSD(T)": 25.3, "ωB97M-V in C-PCM": 9.7}, {"member": "HF", "ωB97M-V": -37.7, "PBE0-D3(BJ)": -33.2, "r²SCAN-D4": -36.6, "LC-ωPBE-D3(BJ)": -39.4, "CCSD(T)": -19.1, "ωB97M-V in C-PCM": -35.1}, {"member": "H₃PO₄", "ωB97M-V": -0.7, "PBE0-D3(BJ)": 0.1, "r²SCAN-D4": 2.4, "LC-ωPBE-D3(BJ)": -2.8, "CCSD(T)": 10.0, "ωB97M-V in C-PCM": 4.9}], "agreement": {"margin": 4.0, "all methods": {"on_each_member's_sign": {"agree": 2, "disagree": 0, "too_close_to_tell": 1}, "on_each_pair's_order": {"agree": 3, "disagree": 0}}, "PBE0-D3(BJ) against ωB97M-V": {"on_each_member's_sign": {"agree": 2, "disagree": 0, "too_close_to_tell": 1}, "on_each_pair's_order": {"agree": 3, "disagree": 0}, "mean_difference": 3.0, "mean_absolute_difference_as_percent_of_the_mean_size": 18.4, "mean_absolute_difference_in_changes_between_members_as_percent_of_their_mean_size": 7.7}, "r²SCAN-D4 against ωB97M-V": {"on_each_member's_sign": {"agree": 2, "disagree": 0, "too_close_to_tell": 1}, "on_each_pair's_order": {"agree": 3, "disagree": 0}, "mean_difference": 2.57, "mean_absolute_difference_as_percent_of_the_mean_size": 15.7, "mean_absolute_difference_in_changes_between_members_as_percent_of_their_mean_size": 5.0}, "LC-ωPBE-D3(BJ) against ωB97M-V": {"on_each_member's_sign": {"agree": 2, "disagree": 0, "too_close_to_tell": 1}, "on_each_pair's_order": {"agree": 3, "disagree": 0}, "mean_difference": -0.8, "mean_absolute_difference_as_percent_of_the_mean_size": 10.6, "mean_absolute_difference_in_changes_between_members_as_percent_of_their_mean_size": 7.2}, "CCSD(T) against ωB97M-V": {"on_each_member's_sign": {"agree": 2, "disagree": 0, "too_close_to_tell": 1}, "on_each_pair's_order": {"agree": 3, "disagree": 0}, "mean_difference": 14.7, "mean_absolute_difference_as_percent_of_the_mean_size": 89.8, "mean_absolute_difference_in_changes_between_members_as_percent_of_their_mean_size": 16.4}, "ωB97M-V in C-PCM against ωB97M-V": {"on_each_member's_sign": {"agree": 2, "disagree": 0, "too_close_to_tell": 1}, "on_each_pair's_order": {"agree": 3, "disagree": 0}, "mean_difference": 2.43, "mean_absolute_difference_as_percent_of_the_mean_size": 18.6, "mean_absolute_difference_in_changes_between_members_as_percent_of_their_mean_size": 13.5}}}]}